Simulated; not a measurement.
{"title": "Electromigration barriers: the Si vacancy on CoSi2(311)", "crystal": {"formula": "CoSi2", "structure": "fluorite", "space group": "Fm-3m (225)", "r²SCAN conventional cell's edges in Å, and its angles": [5.316, 5.316, 5.316, 90.0, 90.0, 90.0]}, "face": "An ideal cut, bare and relaxed, with no search for a reconstruction or segregation. It has Si outermost. Of this plane's 3 ideal cuts it's the lowest in r²SCAN, at the exact composition. Those cuts are all between whole layers. A face with only part of its top layer wasn't among them, and can be lower.", "method": "Plane-wave PAW DFT, in a periodic slab of 85 atoms, 8.6 Å thick, with its lowest layers held, about 15 Å of vacuum and a dipole correction, at the perfect crystal's lattice at 0 K, with no spin–orbit coupling or zero-point energy. The learned potential PET-MAD proposed the starting structures, and gives none of the values. Structures and vibrations are r²SCAN's, with collinear spin in a defect's cell, started on its Co, with 0.25 eV of Gaussian smearing and k-points about 0.25 Å⁻¹ apart. Energies are single points on an interpolated mesh that is twice as fine, extrapolated from 0.15 eV of smearing to none, each with a search for lower electronic and magnetic states at 0.28 Å⁻¹. PBEsol and RPBE take those structures, scaled to their own volumes of the crystal. The smooth cutoff's middle is 510 eV in r²SCAN and 390 eV in the others. The vibrations of form 2, the saddle of hop 7, the saddle of hop 10, the saddle of hop 11 and the saddle of hop 12 were run separately, in 117 minutes on an H100, and aren't among its listed runs.", "lab_check": "This method missed its lab check. The main method differed from 11 measured barriers of a metal's own adatom, on faces of Al, Cu, Ir, Rh and W, by 22% on average (9 too high), and gave no value for 1 more. Our limit for passing is 20%. Vacancies, formation energies and compounds' faces are unchecked.", "our_tests": "In r²SCAN, on pure metals, larger slabs moved 47 defects' easiest barriers on average by 5% of their mean size (0.29 eV at most, and 8 by over 10%), their formation energies by 10% (0.22 eV, and 22), and 39 activation energies by 4% (0.28 eV, and 7). Denser k-points moved barriers and activation energies by under 1% on average, and δD's prefactor by up to twofold. Compounds' faces weren't tested so. A search can miss a lower form or route. ", "about": "As this defect travels it carries 1 Si atom the other way. A migration barrier is the highest saddle of the lowest route found on which the defect advances without end, over the lowest form that has the same atoms, which needn't lie on that route. How much it carries depends on its number too, so the activation energy adds its formation energy, with atoms taken from or given to the bulk. That is an effective energy at 300 °C, with the chemical potentials that the bulk's single defects set at the exact composition. δD is its number per area in equilibrium, with its vibrations' entropy, times its diffusion coefficient and an atom's volume, on a terrace with no steps or thermal expansion. Neither δD nor the activation energy is given where it forms for under 0.15 eV in this slab, since a face with so cheap a defect wouldn't stay as it was cut. Rates are from classical harmonic transition-state theory, with the forms in equilibrium with each other, and are poor for barriers under about 0.15 eV. All methods use r²SCAN's vibrations of all the free atoms, in which any mode under 1.0 THz counts as that, but for a saddle's unstable one. Diffusion is that of a walk on the listed hops. A hop with no prefactor of its own takes that of r²SCAN's limiting one, and a form with no vibrations of its own takes the entropy of r²SCAN's lowest. The walk's count of parallel paths can be threefold off. The temperatures stand for a working chip, an accelerated test and the hottest step in making its wiring, at zero pressure. The current's force isn't calculated here. Lengths are in Å, volumes in Å³, charges in e and moments in μB. Bader charges are rough, and are left out where the program found their basins unstable.", "search": {"about": "The potential tried hops of near atoms of either element into an empty site, and of two in a chain where one alone fell back. The defect had to stay within about 5 Å across, with at most three further misplaced atoms or empty sites, and no deeper than 1.6 Å. It sought no saddle over 7 eV. r²SCAN screened the likely hops by single points, and refined the lowest routes by climbing-image elastic bands. Where a route went out and back over one saddle, we then sought a path between that detour's ends, by elastic bands.", "on the potential": {"forms": 61, "elastic bands": 479}, "in r²SCAN": {"single points": 37, "relaxations": 12, "elastic bands": 14}}, "effective formation energy of its lowest form, eV": {"PBEsol": 0.5}, "supercell": [[9.3966, -6.233, 0.0], [9.3966, 6.233, 0.0], [0.0, 0.0, 24.0]], "top layers of the clean face, in r²SCAN": {"Co": {"mean Bader charge": -0.98}}, "forms, with energies over each method's lowest": [{"form": 1, "energy, eV": {"r²SCAN": 0.0, "PBEsol": 0.0}, "in r²SCAN": {"parts": [{"part": "Si vacancy", "site's depth under the top": 0.0, "neighbours": {"Co": "2 at 2.16", "Si": "3 at 2.56"}, "neighbours in the perfect cell": {"Co": "2 at 2.22", "Si": "1 at 2.55, 2 at 2.56"}, "neighbours' mean Bader charges": {"Co": -0.79, "Si": 0.33}}], "structure": {"elements, in order": "Si25Co10Si34Co15", "positions": [[1.8793, 0.5666, 6.5], [11.276, -1.1333, 7.3013], [13.1553, -2.8332, 8.1027], [11.276, -4.5331, 8.904], [0.0, 0.0, 9.7054], [5.638, 0.5666, 6.5], [15.0346, -1.1333, 7.3013], [7.5173, 3.3998, 8.1027], [5.638, 1.6999, 8.904], [3.7587, 0.0, 9.7054], [9.3966, 0.5666, 6.5], [9.3966, 5.0997, 7.3013], [11.276, 3.3998, 8.1027], [9.3966, 1.6999, 8.904], [7.5173, 0.0, 9.7054], [13.1553, 0.5666, 6.5], [3.7587, -1.1333, 7.3013], [5.638, -2.8332, 8.1027], [13.1553, 1.6999, 8.904], [11.276, 0.0, 9.7054], [16.914, 0.5666, 6.5], [7.5173, -1.1333, 7.3013], [9.3966, -2.8332, 8.1027], [7.5173, -4.5331, 8.904], [15.0346, 0.0, 9.7054], [3.7587, 1.1333, 7.702], [11.276, -2.2665, 9.3047], [7.5173, 1.1333, 7.702], [15.0346, -2.2665, 9.3047], [11.276, 1.1333, 7.702], [9.3966, 3.9665, 9.3047], [15.0346, 1.1333, 7.702], [3.7587, -2.2665, 9.3047], [9.3966, -5.0997, 7.702], [7.5173, -2.2665, 9.3047], [13.1551, -1.6966, 10.4911], [11.276, -3.3865, 11.3019], [3.7361, 1.1305, 12.111], [13.1549, -0.55, 12.9037], [11.276, -2.1864, 13.7922], [3.7329, 2.2534, 14.3837], [7.5177, 4.5365, 10.5045], [5.6446, 2.8454, 11.3232], [7.5063, 1.1182, 12.1077], [16.9797, -0.5606, 12.8964], [15.0331, -2.2588, 13.7691], [7.4664, 2.2197, 14.4098], [5.5858, 0.6075, 15.1225], [11.276, 4.558, 10.4694], [9.384, 2.8276, 11.3032], [11.276, 1.1216, 12.0984], [1.8794, -0.5731, 12.8748], [9.4418, 4.0029, 13.7655], [11.2758, 2.3187, 14.3846], [9.3525, 0.6271, 15.128], [5.6376, -1.6965, 10.5044], [13.168, 2.8275, 11.3032], [15.0455, 1.1181, 12.1079], [5.5719, -0.5605, 12.8962], [3.7137, -2.23, 13.7655], [15.0849, 2.2197, 14.4098], [13.1989, 0.6267, 15.1281], [9.3968, -1.6965, 10.491], [7.5105, -3.3878, 11.3231], [9.4192, -5.1025, 12.1105], [9.397, -0.5503, 12.9037], [7.5186, -2.2588, 13.769], [9.4226, -3.9797, 14.3833], [16.9661, 0.6074, 15.1226], [1.8795, 0.5754, 10.8851], [13.1429, -2.8017, 12.5044], [9.459, -6.1985, 14.1434], [5.6277, 0.5737, 10.9118], [7.5373, 3.4153, 12.5287], [3.6961, 0.0344, 14.1438], [9.3907, 0.5626, 10.9071], [11.276, 3.3973, 12.4166], [7.4727, -0.0228, 14.1359], [13.1612, 0.5625, 10.907], [5.618, -2.8177, 12.5286], [11.2758, 0.0833, 14.1748], [16.9241, 0.5736, 10.9118], [9.4089, -2.8019, 12.5039], [15.079, -0.0226, 14.1364]]}}}, {"form": 2, "energy, eV": {"r²SCAN": 0.09, "PBEsol": 0.16}, "in r²SCAN": {"parts": [{"part": "Si vacancy", "site's depth under the top": 0.0}], "other atoms far off any site, with that distance": [["Si", 0.79], ["Co", 0.62]], "its vibrations' entropy over form 1's, in k": -1.7, "its share of these defects at 300 °C": 0.03}}, {"form": 3, "energy, eV": {"r²SCAN": 0.44, "PBEsol": 0.41}, "in r²SCAN": {"parts": [{"part": "Si vacancy", "site's depth under the top": 0.7}]}}, {"form": 4, "energy, eV": {"r²SCAN": 0.61, "PBEsol": 0.58}, "in r²SCAN": {"parts": [{"part": "Si vacancy", "site's depth under the top": 0.7}], "other atoms far off any site, with that distance": [["Si", 0.75], ["Co", 0.75]]}}, {"form": 5, "energy, eV": {"r²SCAN": 0.67, "PBEsol": 0.74}, "in r²SCAN": {"parts": [{"part": "Si vacancy", "site's depth under the top": 0.0}, {"part": "Si vacancy", "site's depth under the top": 0.7}, {"part": "Si adatom", "height over the top": -0.2, "straight beneath": "Si, 4.4 down", "neighbours": {"Si": "1 at 2.41, 2 at 2.43", "Co": "2 at 2.46, 1 at 2.59"}}], "the parts' distances from each other": [4.7, 2.22, 2.48]}}, {"form": 6, "energy, eV": {"r²SCAN": 0.89, "PBEsol": 0.82}, "in r²SCAN": {"parts": [{"part": "Si vacancy", "site's depth under the top": 0.0}, {"part": "Co vacancy", "site's depth under the top": 1.0}, {"part": "Co on Si's site", "site's depth under the top": 1.4, "moment": 0.49}, {"part": "Si adatom", "height over the top": -0.16, "straight beneath": "Si, 4.5 down", "neighbours": {"Co": "1 at 2.28, 1 at 2.35, 1 at 2.74", "Si": "1 at 2.37, 1 at 2.42, 1 at 2.50"}}], "the parts' distances from each other, from an antisite's lattice site": [2.22, 3.71, 2.21, 2.27, 2.66, 2.44], "other atoms far off any site, with that distance": [["Si", 1.1], ["Si", 0.72]]}}, {"form": 7, "energy, eV": {"r²SCAN": 0.91, "PBEsol": 1.01}, "in r²SCAN": {"parts": [{"part": "Si vacancy", "site's depth under the top": 0.0}, {"part": "Si vacancy", "site's depth under the top": 1.4}, {"part": "Si adatom", "height over the top": -0.23, "straight beneath": "Si, 4.4 down", "neighbours": {"Co": "1 at 2.33, 1 at 2.51, 1 at 2.65", "Si": "1 at 2.37, 1 at 2.43, 1 at 2.53"}}], "the parts' distances from each other": [3.71, 2.3, 2.13]}}, {"form": 8, "energy, eV": {"r²SCAN": 1.07, "PBEsol": 1.47}, "in r²SCAN": {"parts": [{"part": "Co vacancy", "site's depth under the top": 1.0}, {"part": "Co on Si's site", "site's depth under the top": 1.4, "moment": 1.72}], "the parts' distances from each other, from an antisite's lattice site": [2.27], "other atoms far off any site, with that distance": [["Si", 0.72], ["Si", 0.72], ["Co", 0.63]]}}, {"form": 9, "energy, eV": {"r²SCAN": 1.1, "PBEsol": 1.26}, "in r²SCAN": {"parts": [{"part": "Co vacancy", "site's depth under the top": 1.0}, {"part": "Co on Si's site", "site's depth under the top": 1.4, "moment": 1.26}], "the parts' distances from each other, from an antisite's lattice site": [2.27], "other atoms far off any site, with that distance": [["Si", 0.98], ["Si", 0.78], ["Si", 0.6]]}}, {"form": 10, "energy, eV": {"r²SCAN": 1.12, "PBEsol": 1.16}, "in r²SCAN": {"parts": [{"part": "Si vacancy", "site's depth under the top": 1.4}]}}], "hops, with energies likewise": [{"hop": 1, "from form": 1, "to form": 1, "moves": ["Si goes 2.55 Å, from Si's site to Si's site", "Si goes 2.55 Å, from Si's site to Si's site"], "saddle, eV": {"r²SCAN": 0.33, "PBEsol": 0.11}, "r²SCAN Vineyard prefactor from form 1, THz": 6.5}, {"hop": 2, "from form": 1, "to form": 3, "moves": ["Si goes 2.29 Å, from Si's site to Si's site"], "saddle, eV": {"r²SCAN": 0.44, "PBEsol": 0.4}, "note": "To within 0.15 Å, its saddle is also that of this hop in another orientation, and they share its rate in the diffusion."}, {"hop": 3, "from form": 1, "to form": 4, "moves": ["Si goes 2.36 Å, from Si's site to Si's site", "Si swings aside and back"], "saddle, eV": {"r²SCAN": 0.63, "PBEsol": 0.58}}, {"hop": 4, "from form": 3, "to form": 5, "moves": ["Si goes 2.22 Å, from Si's site to off the sites"], "saddle, eV": {"r²SCAN": 0.92, "PBEsol": 0.93}}, {"hop": 5, "from form": 7, "to form": 1, "moves": ["Si goes 2.09 Å, from off the sites to Si's site"], "saddle, eV": {"r²SCAN": 1.1, "PBEsol": 1.15}}, {"hop": 6, "from form": 8, "to form": 10, "moves": ["Co goes 1.37 Å, from Si's site to Co's site"], "saddle, eV": {"r²SCAN": 1.12, "PBEsol": 1.24}}, {"hop": 7, "from form": 7, "to form": 6, "moves": ["Co goes 2.06 Å, from Co's site to Si's site"], "saddle, eV": {"r²SCAN": 1.24, "PBEsol": 1.41}, "r²SCAN Vineyard prefactor from form 1, THz": 1.1}, {"hop": 8, "from form": 8, "to form": 9, "moves": ["Si goes 1.1 Å", "Si goes 0.87 Å"], "saddle, eV": {"r²SCAN": 1.25, "PBEsol": 1.5}}, {"hop": 9, "from form": 1, "to form": 5, "moves": ["Si goes 2.42 Å, from Si's site to off the sites"], "saddle, eV": {"r²SCAN": 1.26, "PBEsol": 1.23}, "r²SCAN Vineyard prefactor from form 1, THz": 3.6}, {"hop": 10, "from form": 4, "to form": 8, "moves": ["Si goes 2.12 Å, from Si's site to Si's site", "Co goes 0.97 Å, from Co's site to Si's site"], "saddle, eV": {"r²SCAN": 1.29, "PBEsol": 1.27}, "r²SCAN Vineyard prefactor from form 1, THz": 12.0}, {"hop": 11, "from form": 10, "to form": 7, "moves": ["Si goes 2.13 Å, from Si's site to off the sites"], "saddle, eV": {"r²SCAN": 1.28, "PBEsol": 1.35}, "r²SCAN Vineyard prefactor from form 1, THz": 1.9}, {"hop": 12, "from form": 6, "to form": 8, "moves": ["Si goes 1.67 Å, from off the sites to Si's site"], "saddle, eV": {"r²SCAN": 1.33, "PBEsol": 1.24}, "r²SCAN Vineyard prefactor from form 1, THz": 160.0}], "directions": {"along [0-11]": {"the hops in one period of r²SCAN's route, each in some orientation and sense": [1], "limiting hop": {"r²SCAN": 1, "PBEsol": 1}, "migration barrier, eV": {"r²SCAN": 0.33, "PBEsol": 0.11, "spread": "0.22 eV, or 113% of their mean size"}, "activation energy, with its formation, eV": {"r²SCAN": 0.75, "PBEsol": 0.6, "spread": "0.29 eV, or 48% of their mean size"}, "log10 of δD, in cm³/s": {"100 °C": {"r²SCAN": -20.3, "PBEsol": -18.2, "spread": 4.0}, "300 °C": {"r²SCAN": -16.8, "PBEsol": -15.4, "spread": 2.6}, "400 °C": {"r²SCAN": -15.8, "PBEsol": -14.6, "spread": 2.2}}, "limiting saddle, in r²SCAN": {"moving atoms": [{"element": "Si", "off the straight line": 0.66, "neighbours": {"Co": "1 at 2.21, 1 at 2.46, 1 at 2.72", "Si": "1 at 2.47, 1 at 2.52, 1 at 2.77"}, "Bader charge": 0.2}, {"element": "Si", "off the straight line": 0.66, "neighbours": {"Co": "1 at 2.21, 1 at 2.46, 1 at 2.72", "Si": "1 at 2.47, 1 at 2.52, 1 at 2.77"}, "Bader charge": 0.2}], "structure": {"elements, in order": "Si25Co10Si34Co15", "positions": [[1.8793, 0.5666, 6.5], [11.276, -1.1333, 7.3013], [13.1553, -2.8332, 8.1027], [11.276, -4.5331, 8.904], [0.0, 0.0, 9.7054], [5.638, 0.5666, 6.5], [15.0346, -1.1333, 7.3013], [7.5173, 3.3998, 8.1027], [5.638, 1.6999, 8.904], [3.7587, 0.0, 9.7054], [9.3966, 0.5666, 6.5], [9.3966, 5.0997, 7.3013], [11.276, 3.3998, 8.1027], [9.3966, 1.6999, 8.904], [7.5173, 0.0, 9.7054], [13.1553, 0.5666, 6.5], [3.7587, -1.1333, 7.3013], [5.638, -2.8332, 8.1027], [13.1553, 1.6999, 8.904], [11.276, 0.0, 9.7054], [16.914, 0.5666, 6.5], [7.5173, -1.1333, 7.3013], [9.3966, -2.8332, 8.1027], [7.5173, -4.5331, 8.904], [15.0346, 0.0, 9.7054], [3.7587, 1.1333, 7.702], [11.276, -2.2665, 9.3047], [7.5173, 1.1333, 7.702], [15.0346, -2.2665, 9.3047], [11.276, 1.1333, 7.702], [9.3966, 3.9665, 9.3047], [15.0346, 1.1333, 7.702], [3.7587, -2.2665, 9.3047], [9.3966, -5.0997, 7.702], [7.5173, -2.2665, 9.3047], [13.1553, -1.7502, 10.537], [11.2834, -3.3826, 11.352], [3.7587, 1.0411, 11.9999], [13.1554, -0.7049, 12.969], [11.197, -2.2546, 13.7841], [2.1401, 1.6158, 14.6015], [7.5211, 4.5799, 10.4509], [5.6307, 2.8504, 11.352], [7.5144, 1.226, 12.0605], [16.9966, -0.4771, 12.8901], [15.1138, -2.2545, 13.7843], [7.6991, 2.4462, 14.4299], [5.377, 1.6159, 14.6018], [11.2765, 4.5386, 10.5011], [9.4328, 2.8657, 11.3107], [11.2791, 1.1385, 12.1151], [1.9097, -0.5284, 12.861], [9.4219, 4.1656, 13.7227], [11.2968, 2.2158, 14.4268], [9.3438, 0.6052, 15.1439], [5.6374, -1.6945, 10.5011], [13.1553, 2.7899, 11.3162], [15.0314, 1.1385, 12.115], [5.6077, -0.5283, 12.861], [3.7585, -2.0976, 13.7629], [15.0135, 2.2157, 14.4264], [13.1556, 0.6144, 15.1204], [9.3928, -1.6532, 10.4509], [7.4812, -3.3672, 11.3107], [9.3996, -5.0069, 12.0604], [9.3141, -0.477, 12.8903], [7.4922, -2.0674, 13.7227], [9.2146, -3.7869, 14.4298], [16.9669, 0.6043, 15.144], [1.8718, 0.5775, 10.8722], [13.1554, -3.1795, 12.9534], [9.5572, -5.9934, 14.1203], [5.6456, 0.5775, 10.8722], [7.5679, 3.5224, 12.4435], [3.7587, 0.1968, 14.0965], [9.3999, 0.6045, 10.9031], [11.2955, 3.4357, 12.5494], [7.3567, 0.2393, 14.1206], [13.1552, 0.4762, 10.9603], [5.6183, -2.7972, 12.5493], [11.2337, -0.0215, 14.1252], [16.9107, 0.6046, 10.9031], [9.3462, -2.7106, 12.4436], [15.0773, -0.0215, 14.1248]]}}}, "across [0-11]": {"the hops in one period of r²SCAN's route, each in some orientation and sense": [9, 4, 2], "limiting hop": {"r²SCAN": 9, "PBEsol": 9}, "migration barrier, eV": {"r²SCAN": 1.26, "PBEsol": 1.23, "spread": "0.20 eV, or 16% of their mean size"}, "activation energy, with its formation, eV": {"r²SCAN": 1.68, "PBEsol": 1.73, "spread": "0.36 eV, or 23% of their mean size"}, "log10 of δD, in cm³/s": {"100 °C": {"r²SCAN": -32.3, "PBEsol": -33.2, "spread": 5.0}, "300 °C": {"r²SCAN": -24.4, "PBEsol": -25.1, "spread": 3.3}, "400 °C": {"r²SCAN": -22.2, "PBEsol": -22.8, "spread": 2.8}}, "limiting saddle, in r²SCAN": {"moving atoms": [{"element": "Si", "off the straight line": 0.33, "neighbours": {"Si": "2 at 2.39, 1 at 3.00", "Co": "1 at 2.51"}, "Bader charge": 0.22}], "structure": {"elements, in order": "Si25Co10Si34Co15", "positions": [[1.8793, 0.5666, 6.5], [11.276, -1.1333, 7.3013], [13.1553, -2.8332, 8.1027], [11.276, -4.5331, 8.904], [0.0, 0.0, 9.7054], [5.638, 0.5666, 6.5], [15.0346, -1.1333, 7.3013], [7.5173, 3.3998, 8.1027], [5.638, 1.6999, 8.904], [3.7587, 0.0, 9.7054], [9.3966, 0.5666, 6.5], [9.3966, 5.0997, 7.3013], [11.276, 3.3998, 8.1027], [9.3966, 1.6999, 8.904], [7.5173, 0.0, 9.7054], [13.1553, 0.5666, 6.5], [3.7587, -1.1333, 7.3013], [5.638, -2.8332, 8.1027], [13.1553, 1.6999, 8.904], [11.276, 0.0, 9.7054], [16.914, 0.5666, 6.5], [7.5173, -1.1333, 7.3013], [9.3966, -2.8332, 8.1027], [7.5173, -4.5331, 8.904], [15.0346, 0.0, 9.7054], [3.7587, 1.1333, 7.702], [11.276, -2.2665, 9.3047], [7.5173, 1.1333, 7.702], [15.0346, -2.2665, 9.3047], [11.276, 1.1333, 7.702], [9.3966, 3.9665, 9.3047], [15.0346, 1.1333, 7.702], [3.7587, -2.2665, 9.3047], [9.3966, -5.0997, 7.702], [7.5173, -2.2665, 9.3047], [13.1541, -1.6949, 10.4941], [11.276, -3.3864, 11.2999], [3.737, 1.1432, 12.1082], [13.1456, -0.5274, 12.9086], [11.2759, -2.1049, 13.7845], [3.6936, 2.264, 14.3884], [7.5168, 4.5353, 10.4949], [5.6328, 2.8491, 11.3194], [7.5115, 1.1335, 12.0988], [16.9883, -0.5438, 12.8951], [15.0326, -2.2468, 13.7659], [7.4327, 2.2392, 14.4416], [5.5922, 0.6047, 15.1063], [11.276, 4.5131, 10.5167], [9.4116, 2.8208, 11.3038], [11.276, 1.1364, 12.1151], [1.8793, -0.5284, 12.8535], [9.3829, 4.0471, 13.6263], [11.2761, 3.641, 15.0289], [9.3376, 0.7728, 15.032], [5.6385, -1.6977, 10.4948], [13.1403, 2.8208, 11.3038], [15.0404, 1.1335, 12.0988], [5.5635, -0.5438, 12.8951], [3.7725, -2.186, 13.6263], [15.1192, 2.2393, 14.4414], [13.214, 0.7732, 15.0319], [9.3978, -1.6948, 10.4941], [7.5226, -3.3839, 11.3193], [9.4183, -5.0899, 12.1082], [9.4062, -0.5274, 12.9085], [7.5194, -2.2469, 13.7659], [9.4613, -3.9688, 14.3884], [16.9597, 0.6045, 15.1065], [1.8793, 0.5685, 10.8851], [13.1345, -2.7927, 12.5239], [9.504, -6.1815, 14.1739], [5.6232, 0.5761, 10.9155], [7.5281, 3.4149, 12.5176], [3.6512, 0.0514, 14.1739], [9.3958, 0.5598, 10.8956], [11.276, 3.3979, 12.5312], [7.4652, -0.0221, 14.1075], [13.1561, 0.5598, 10.8956], [5.6272, -2.8181, 12.5175], [11.2759, 0.1607, 14.1785], [16.9288, 0.5761, 10.9155], [9.4175, -2.7927, 12.5237], [15.0866, -0.022, 14.1077]]}}}}, "for reference, copper's vacancy on (111), calculated alike": {"migration barrier, eV": {"r²SCAN": 0.74, "PBEsol": 0.75}, "activation energy, with its formation, eV": {"r²SCAN": 1.61, "PBEsol": 1.68}}, "doubts": ["In r²SCAN the Co vacancy on (311) forms for under 0.15 eV, so in equilibrium this face wouldn't stay as it was cut.", "Some of these results are doubtful; see the notes after them."], "notes_on_the_results": {"doubts": ["Along [0-11] r²SCAN's path has a wide, flat top, whose middle is probably a well in PBEsol and RPBE. So those two single points probably understate their barriers.", "In a run of the vibrations the program warned that the electronic state is probably unstable, so the entropies and prefactors are less sure.", "In r²SCAN the Si adatom on (311) forms for under 0.15 eV, so in equilibrium this face wouldn't stay as it was cut."]}, "run_times": ["r²SCAN relaxation of the crystal, and its stresses in each functional, in the DFT code (3 atoms): 21 s on 16 vCPUs (AMD EPYC).", "r²SCAN relaxation of the clean face in the DFT code (17 atoms): 28 s on 16 vCPUs (Intel Xeon).", "r²SCAN relaxation (85 atoms): 41 s on 16 vCPUs (Intel Xeon 6975P-C).", "r²SCAN single point, with a search for lower electronic states, in the DFT code, 17 runs (84 to 85 atoms): 402 to 1,842 s each on 16 vCPUs (AMD EPYC, Intel Xeon).", "PBEsol single point, with a search for lower electronic states, in the DFT code, 7 runs (84 to 85 atoms): 14 to 20 s each on one H100.", "RPBE single point, with a search for lower electronic states, in the DFT code, 7 runs (84 to 85 atoms): 17 to 19 s each on one H100.", "r²SCAN vibrations in the DFT code (85 atoms): 66 s on one H100.", "search for forms and paths on a learned potential (84 atoms): 2,181 s on 16 vCPUs (AMD EPYC).", "r²SCAN single points on proposed structures in the DFT code, 7 runs (84 atoms): 20 to 51 s each on one H100.", "r²SCAN relaxation, 12 runs (84 atoms): 19 to 43 s each on one H100.", "r²SCAN climbing-image elastic band in the DFT code, 7 runs (84 atoms): 107 to 161 s each on one H100.", "r²SCAN climbing-image elastic band in the DFT code, 7 runs (84 atoms): 1,624 to 8,897 s each on 16 vCPUs (AMD EPYC, Intel Xeon).", "PBEsol single point, with a search for lower electronic states, in the DFT code, 16 runs (84 atoms): 105 to 1,114 s each on 16 vCPUs (AMD EPYC, AMD EPYC 9755, Intel Xeon).", "RPBE single point, with a search for lower electronic states, in the DFT code, 16 runs (84 atoms): 120 to 509 s each on 16 vCPUs (AMD EPYC, AMD EPYC 9755, Intel Xeon).", "r²SCAN vibrations, for some of the atoms, in the DFT code, 16 runs (84 atoms): 125 to 174 s each on one H100.", "search for forms and paths on a learned potential (84 atoms): 1,356 s on 32 vCPUs (AMD EPYC).", "r²SCAN single point, with a search for lower electronic states, in the DFT code, 6 runs (84 atoms): 26 to 46 s each on one H100."]}